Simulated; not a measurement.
{"formula": "Li2LaNpO2Se2", "space_group": "P4mm", "property": "Bader charges", "method": {"name": "r²SCAN, with Bader's analysis of the density", "program": "our DFT code", "known_error": "In our tests on over 100 crystals, our DFT code's and VASP's mean charges of an element differed by 0.01 e in the median, and by about 0.3 e at most, in perchlorates, where our DFT code's match a calculation with all the electrons."}, "notes": ["A Bader charge is not an oxidation state: in a salt it's usually smaller, and in an alloy it also counts how the atoms share the space.", "Our own script averages the atoms' charges, and gives any maximum of the density on a bond between two like atoms of a non-metal or metalloid to those atoms.", "The values leave out spin–orbit coupling.", "The remaining notes are on the crystal's structure and ground state.", "A partly filled 5f shell has several states in r²SCAN, and a calculation can end in one that is up to 0.1 eV per atom above the lowest, with another gap and another ranking of the magnetic orders.", "The ground state's moments on neptunium are the spins alone, without the orbital moments that spin–orbit coupling brings. The real moments on neptunium, and their order, may be quite different, or they may vanish.", "r²SCAN puts the filled 5f levels of neptunium too high and the empty ones too low, so the real gap may be much wider than r²SCAN's.", "r²SCAN can choose the wrong magnetic order, or give one to a crystal that really has none."], "caution": "The crystal's structure or ground state is in some doubt; see the notes after the results.", "values": {"mean_charges_e": {"Li": 0.87, "La": 2.05, "Np": 2.05, "O": -1.35, "Se": -1.57}, "mean_basin_volumes_Å3": {"Li": 3.5, "La": 19.8, "Np": 20.5, "O": 12.8, "Se": 37.5}}, "structure": {"cell": {"a": 4.042, "c": 9.056}, "sites": [["Li", "2c", 0.5, 0, 0], ["La", "1a", 0, 0, 0.3691], ["Np", "1b", 0.5, 0.5, 0.6399], ["O", "2c", 0.5, 0, 0.5078], ["Se", "1a", 0, 0, 0.8309], ["Se", "1b", 0.5, 0.5, 0.1743]], "relaxed_in": "r²SCAN", "starting_structure": "a calculated one from the Open Quantum Materials Database"}, "ground_state": {"method": "r²SCAN", "program": "our DFT code", "energy_above_hull_meV_per_atom": null, "magnetic_order": "antiferromagnetic"}, "notes_on_the_results": {"notes": ["The remaining notes are on the crystal's structure and ground state.", "An order of the f orbitals shifts atoms by up to 0.02 Å, which is averaged out in the structure that is given.", "The gap can differ in other magnetic orders that lie close in energy.", "The f electrons can settle in several states here, and a plain start needn't reach the lowest. So after a first relaxation and search of the magnetic orders, our DFT code searched for it, on coarse settings and with no symmetry imposed. The r²SCAN structure and order were then found again, starting from that search's orbitals, which have less symmetry than the structure that is given, as the final ones may. A lower state may still exist, as in a larger cell. The crystal isn't compared with competing phases, since their orbitals weren't searched in that way. The ground state wasn't run with spin–orbit coupling."]}, "run_times": {"this_property": ["Our DFT code, r²SCAN single point with Bader charges (16 atoms, 128 k-points, spin-polarised): 2.4 min on 4 vCPUs (Intel Xeon)."]}}